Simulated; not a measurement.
{"material": "amorphous SiO₂/largely crystalline HfO₂ with an oxide layer of 50% Po and 50% Y, at 3.6×10¹⁴ cations/cm²", "family": "thinner and thicker dipole layers between amorphous silica and largely crystalline hafnia", "design": {"dopant": "Y", "codopant": "Po", "share": 50, "cations": 4}, "added_cations_1e14_per_cm2": {"Po": 1.81, "Y": 1.81}, "method": "Learned potentials made this structure. NEP89 quenched the two films, and PET-MAD relaxed them, and then, with every mass set to 25 u, melted the middle of the stack at 5000 K, held it at 3200 K for 4.5 ps, cooled it to 1400 K in 9 ps and then to 100 K, and relaxed it. r²SCAN at 500 eV (PAW, Γ point, dipole correction) then relaxed it for up to 12 steps, towards 0.12 eV/Å. Atoms tagged 0 stayed where the potentials put them, and those tagged 2 moved as one body. The undoped stacks' and crystalline oxides' values were calculated beforehand in the DFT code, with the same PAW files. A threshold shift is the vacuum step of a blank, which is the same stack with a layer of HfO₂, less this stack's. The blank's layer has as many cations as this one. What HSE06 adds to the blank is taken from a blank with eight. No cell was tested for whether bonds still join the silica to the hafnia.", "check_against_measurements": "At this dose the method failed its check. With La, Al and Y, mean shifts from the blank were 0.165 V off, where predicting no shift gives 0.166, though the three came out in the measured order. From the stack with no layer, which wasn't the check's zero, they were 0.05 V off. The measured values were interpolated or scaled from other doses, and the other elements and quantities are unchecked at this one. No measured shift was compared for Po. Measured with Y alone, in other stacks: −0.14 V for 0.1 nm of its oxide, and −0.22 V for 0.7 nm (Zheng et al., IEEE Transactions on Electron Devices, 2022).", "limits": "There is no silicon channel, gate metal or fixed charge, and the layer was put at the interface by hand. The potentials have no explicit long-range electrostatics. PET-MAD's energies favour large dipoles more than r²SCAN's do, so it probably exaggerates differences between layers. The slab's free faces can set its gap. The melt's height is fixed by an assumed volume for each oxide, which the added thickness mostly repeats.", "note": "This is one small glass. Its step scatters from glass to glass by 0.6 to 1.2 V, depending on the layer, so only the mean of many is a prediction. A state's shares are as the DFT code divides it among the atoms, and another division would give other shares.", "zero_of_the_shifts": "The blank only adds HfO₂ to HfO₂, which should shift nothing, yet its vacuum step lies 0.21 ± 0.05 V from that of the stack with no layer, for an unknown cause. So the zero of these shifts is unsure by about that much, and those from the blank were mostly more negative than the measured ones.", "threshold_shift_of_all_cells_V": {"mean": -0.517, "standard_error": 0.073, "cells": 127, "mean_from_the_stack_with_no_layer": -0.297}, "r2SCAN": {"vacuum_step_hafnia_less_silica_eV": -0.041, "slab_gap_eV": 2.108, "highest_filled_state_shares": {"O": 0.95, "Si": 0.0, "Hf": 0.05, "Y": 0.0, "Po": 0.0}, "lowest_empty_state_shares": {"O": 0.44, "Si": 0.04, "Hf": 0.01, "Y": 0.0, "Po": 0.51}, "threshold_shift_V": -1.915, "largest_force_left_eV_per_angstrom": 0.072, "dopants": {"Po": {"effective_coordination_number": 4.04, "oxygen_bond_angstrom": 2.117, "share_of_its_oxygens_on_Si": 0.7, "share_of_its_oxygens_on_Hf": 0.5}, "Y": {"effective_coordination_number": 5.44, "oxygen_bond_angstrom": 2.311, "share_of_its_oxygens_on_Si": 0.31, "share_of_its_oxygens_on_Hf": 0.92}}, "Si_O_Si_bridges": 42, "oxygens_on_one_Si": 12, "O_O_bonds": 0}, "structure_from_the_learned_potentials": {"cell_angstrom": [10.5, 10.5, 28.0], "elements": "O O O O O Si O Si O O O O Si O Si O Si O Si O O O O Si O Si Si Si O Si O O O Si O Si Si O Si Si O O Si O O Si O Si O O O O O O O Si Si O O O O Si O O O O O O Si O O Si O O O O Hf O Hf Hf Hf Hf O O O O O O O Hf O O O O O O Hf O Hf Hf O O O O O O Hf O O O O Hf O Hf O O O Hf O Hf O O O O Hf O O O O O Hf Hf Hf O O Hf Hf O O Hf O Hf Hf Hf O O O O Y O Po Y O Po O", "tags": "11101000101010011001111111101001000111111101001000110011101000000100001011211122222121222121112122121111212211212121222222112212221211111211211211111111111", "positions_angstrom": [[4.883, 1.581, 13.119], [2.349, 7.658, 9.876], [7.323, 6.786, 9.542], [7.817, 4.798, 8.072], [0.54, 4.906, 13.893], [1.522, 1.25, 6.321], [5.402, 3.393, 7.815], [4.64, 0.647, 6.452], [8.663, 7.187, 12.613], [2.52, 8.545, 5.501], [3.99, 4.304, 9.88], [1.077, 5.396, 6.801], [4.878, 10.284, 9.392], [9.558, 6.74, 8.033], [8.636, 4.002, 6.915], [9.435, 0.876, 9.272], [2.141, 7.376, 11.448], [3.071, 0.876, 6.207], [10.462, 2.067, 8.674], [2.918, 8.467, 12.336], [9.482, 5.948, 10.4], [5.114, 6.343, 10.866], [3.078, 2.998, 14.44], [10.186, 3.542, 13.881], [0.358, 0.468, 11.378], [9.604, 7.348, 11.307], [3.052, 8.513, 13.984], [1.106, 8.886, 6.218], [5.614, 8.81, 9.569], [4.436, 5.568, 5.82], [0.708, 10.421, 5.758], [0.654, 2.725, 9.993], [4.964, 9.688, 5.818], [10.241, 6.297, 6.613], [1.336, 2.779, 5.715], [7.2, 7.485, 13.289], [4.064, 5.168, 11.229], [8.151, 0.394, 11.61], [3.661, 2.631, 12.97], [9.434, 10.482, 10.674], [2.69, 5.868, 11.682], [0.191, 2.629, 15.143], [2.011, 4.146, 6.348], [9.402, 8.826, 10.557], [1.316, 8.785, 7.845], [4.153, 4.334, 8.299], [2.478, 2.155, 11.934], [5.995, 3.208, 6.29], [0.04, 7.7, 5.835], [4.352, 5.691, 7.44], [10.458, 2.76, 12.499], [5.002, 10.39, 16.514], [7.597, 3.036, 6.184], [9.241, 5.176, 5.946], [3.255, 10.072, 9.522], [0.917, 2.028, 11.456], [6.15, 7.501, 10.374], [9.753, 3.099, 7.656], [7.144, 8.696, 14.328], [5.626, 4.54, 5.425], [3.855, 8.33, 7.74], [4.02, 8.399, 6.11], [4.667, 7.1, 5.374], [5.421, 1.825, 5.686], [1.115, 1.322, 7.866], [5.477, 0.654, 10.624], [2.792, 3.655, 7.701], [5.012, 0.698, 8.036], [2.661, 8.774, 8.762], [3.067, 4.83, 5.306], [4.316, 4.13, 12.489], [8.626, 5.834, 9.001], [0.579, 3.086, 17.764], [7.551, 8.768, 16.874], [2.262, 2.168, 22.693], [2.372, 5.821, 19.051], [3.998, 10.234, 18.407], [6.497, 8.153, 11.872], [7.512, 8.565, 22.266], [2.26, 5.979, 21.171], [0.512, 8.566, 22.269], [0.512, 3.315, 22.268], [7.512, 7.092, 20.878], [6.541, 6.141, 13.956], [0.511, 9.817, 20.684], [9.3, 0.701, 18.777], [0.512, 1.844, 20.878], [5.763, 7.42, 22.692], [0.512, 4.567, 20.686], [8.932, 7.242, 17.232], [9.26, 9.859, 22.64], [8.596, 3.743, 14.036], [0.395, 6.424, 17.317], [7.365, 1.132, 17.202], [9.261, 2.168, 22.692], [8.311, 3.64, 16.947], [4.012, 8.565, 22.269], [7.511, 1.843, 20.878], [5.624, 2.138, 16.897], [5.761, 5.979, 21.17], [5.335, 8.542, 18.274], [5.745, 3.8, 15.617], [5.691, 5.909, 19.102], [0.601, 7.393, 11.893], [2.261, 7.419, 22.694], [9.222, 8.573, 18.705], [5.761, 0.73, 21.168], [9.262, 7.418, 22.694], [5.765, 0.513, 19.081], [2.755, 8.561, 18.178], [4.01, 4.565, 20.687], [0.652, 4.906, 18.571], [7.511, 9.816, 20.682], [5.697, 8.59, 16.04], [4.01, 9.815, 20.685], [8.946, 0.588, 15.457], [2.259, 9.86, 22.642], [2.261, 0.73, 21.169], [0.512, 7.093, 20.879], [9.262, 0.73, 21.167], [5.761, 2.169, 22.693], [5.761, 4.611, 22.644], [2.458, 7.044, 14.499], [9.195, 5.605, 18.972], [7.511, 3.315, 22.269], [4.012, 1.843, 20.879], [9.2, 6.2, 15.371], [4.011, 7.092, 20.882], [7.509, 4.566, 20.685], [2.258, 4.61, 22.645], [7.224, 4.679, 18.57], [9.262, 5.979, 21.17], [7.574, 10.013, 18.493], [0.006, 8.437, 15.997], [7.283, 6.042, 17.038], [0.778, 6.23, 15.334], [4.059, 6.964, 18.377], [9.261, 4.608, 22.642], [2.267, 0.51, 19.091], [9.315, 1.836, 16.965], [5.762, 9.861, 22.642], [1.969, 2.648, 16.269], [7.597, 4.862, 15.307], [4.012, 3.314, 22.27], [5.95, 3.224, 18.435], [4.555, 6.77, 16.446], [4.616, 8.585, 14.286], [2.147, 4.74, 16.196], [4.048, 5.182, 14.961], [0.818, 0.623, 16.566], [0.136, 10.119, 14.837], [0.722, 9.583, 18.421], [2.28, 9.758, 14.626], [6.241, 0.087, 12.441], [3.616, 1.964, 17.162]]}, "structure_after_r2SCAN": {"cell_angstrom": [10.5, 10.5, 28.0], "elements": "O O O O O Si O Si O O O O Si O Si O Si O Si O O O O Si O Si Si Si O Si O O O Si O Si Si O Si Si O O Si O O Si O Si O O O O O O O Si Si O O O O Si O O O O O O Si O O Si O O O O Hf O Hf Hf Hf Hf O O O O O O O Hf O O O O O O Hf O Hf Hf O O O O O O Hf O O O O Hf O Hf O O O Hf O Hf O O O O Hf O O O O O Hf Hf Hf O O Hf Hf O O Hf O Hf Hf Hf O O O O Y O Po Y O Po O", "tags": "11101000101010011001111111101001000111111101001000110011101000000100001011211122222121222121112122121111212211212121222222112212221211111211211211111111111", "positions_angstrom": [[5.039, 1.758, 13.048], [2.366, 7.601, 9.813], [7.38, 6.839, 9.494], [7.817, 4.798, 8.072], [0.762, 5.23, 13.6], [1.522, 1.25, 6.321], [5.402, 3.393, 7.815], [4.64, 0.647, 6.452], [8.719, 7.292, 12.463], [2.52, 8.545, 5.501], [3.975, 4.396, 9.868], [1.077, 5.396, 6.801], [4.876, 10.291, 9.389], [9.558, 6.74, 8.033], [8.636, 4.002, 6.915], [9.45, 0.912, 9.279], [2.244, 7.475, 11.412], [3.071, 0.876, 6.207], [10.462, 2.067, 8.674], [3.055, 8.693, 12.082], [9.542, 5.977, 10.368], [5.213, 6.424, 10.793], [3.19, 3.203, 14.318], [10.38, 3.893, 13.715], [0.467, 0.566, 11.344], [9.724, 7.414, 11.218], [3.26, 8.93, 13.704], [1.106, 8.886, 6.218], [5.651, 8.838, 9.421], [4.436, 5.568, 5.82], [0.708, 10.421, 5.758], [0.694, 2.779, 9.946], [4.964, 9.688, 5.818], [10.241, 6.297, 6.613], [1.336, 2.779, 5.715], [7.305, 7.721, 13.118], [4.166, 5.275, 11.195], [8.258, 0.39, 11.633], [3.803, 2.777, 12.894], [9.522, 10.54, 10.686], [2.857, 6.017, 11.76], [0.342, 3.175, 15.102], [2.011, 4.146, 6.348], [9.562, 8.89, 10.472], [1.316, 8.785, 7.845], [4.153, 4.334, 8.299], [2.636, 2.273, 11.829], [5.995, 3.208, 6.29], [0.04, 7.7, 5.835], [4.352, 5.691, 7.44], [10.671, 2.852, 12.511], [5.263, 10.892, 16.199], [7.597, 3.036, 6.184], [9.241, 5.176, 5.946], [3.25, 10.07, 9.509], [1.057, 2.119, 11.404], [6.208, 7.594, 10.282], [9.753, 3.099, 7.656], [7.339, 8.999, 14.086], [5.626, 4.54, 5.425], [3.855, 8.33, 7.74], [4.02, 8.399, 6.11], [4.667, 7.1, 5.374], [5.421, 1.825, 5.686], [1.115, 1.322, 7.866], [5.451, 0.579, 10.667], [2.792, 3.655, 7.701], [5.012, 0.698, 8.036], [2.661, 8.774, 8.762], [3.067, 4.83, 5.306], [4.509, 4.245, 12.405], [8.626, 5.834, 9.001], [0.818, 3.62, 17.607], [7.761, 9.321, 16.595], [2.504, 2.837, 22.4], [2.584, 6.451, 18.753], [4.206, 10.846, 18.127], [6.558, 8.327, 11.729], [7.754, 9.234, 21.973], [2.502, 6.648, 20.878], [0.754, 9.235, 21.976], [0.754, 3.984, 21.975], [7.754, 7.761, 20.585], [6.572, 6.453, 13.818], [0.753, 10.486, 20.391], [9.558, 1.264, 18.53], [0.754, 2.513, 20.586], [6.005, 8.089, 22.399], [0.754, 5.236, 20.393], [9.188, 7.801, 16.878], [9.502, 10.528, 22.346], [8.79, 4.139, 13.791], [0.641, 6.925, 16.961], [7.641, 1.682, 16.956], [9.503, 2.837, 22.399], [8.55, 4.188, 16.746], [4.254, 9.234, 21.976], [7.753, 2.512, 20.585], [5.897, 2.653, 16.818], [6.003, 6.648, 20.877], [5.566, 9.132, 18.012], [5.962, 4.248, 15.46], [5.947, 6.563, 18.807], [0.703, 7.48, 11.875], [2.503, 8.088, 22.402], [9.474, 9.136, 18.356], [6.003, 1.399, 20.875], [9.504, 8.087, 22.401], [5.991, 1.158, 18.743], [2.984, 9.169, 17.907], [4.252, 5.234, 20.394], [0.884, 5.483, 18.302], [7.753, 10.485, 20.389], [5.915, 9.076, 15.842], [4.252, 10.484, 20.392], [9.235, 1.045, 15.305], [2.501, 10.529, 22.35], [2.503, 1.399, 20.876], [0.754, 7.762, 20.586], [9.504, 1.399, 20.874], [6.004, 2.838, 22.4], [6.003, 5.28, 22.352], [2.729, 7.476, 14.295], [9.44, 6.237, 18.66], [7.754, 3.984, 21.976], [4.254, 2.512, 20.586], [9.436, 6.596, 15.073], [4.253, 7.761, 20.589], [7.751, 5.235, 20.392], [2.501, 5.279, 22.352], [7.463, 5.327, 18.319], [9.504, 6.648, 20.876], [7.82, 10.561, 18.216], [0.167, 8.893, 15.572], [7.51, 6.613, 16.708], [1.015, 6.606, 15.011], [4.268, 7.559, 18.142], [9.503, 5.277, 22.349], [2.479, 1.132, 18.806], [9.568, 2.394, 16.748], [6.004, 10.53, 22.349], [2.205, 3.055, 16.151], [7.844, 5.273, 15.102], [4.254, 3.984, 21.977], [6.222, 3.85, 18.265], [4.742, 7.304, 16.204], [4.855, 9.138, 13.92], [2.399, 5.174, 15.927], [4.324, 5.591, 14.803], [1.164, 1.092, 16.301], [0.372, 10.63, 14.574], [0.97, 10.156, 18.203], [2.489, 10.19, 14.277], [6.288, 0.168, 12.492], [3.89, 2.412, 17.027]]}, "run_times": ["melt and quench of 2 cells with the learned potential PET-MAD, 64 runs (155 atoms): 2,011 to 4,575 s each on 4 vCPUs (AMD EPYC, Intel Xeon).", "r²SCAN relaxation, 128 runs (155 atoms): 317 to 1,698 s each on 16 vCPUs (AMD EPYC, Intel Xeon).", "HSE06 single point, 4 runs (155 atoms): 602 to 861 s each on 16 vCPUs (AMD EPYC)."]}